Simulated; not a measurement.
{"formula": "Zn2(O2)F4", "space_group": "C2/m", "property": "band gap and magnetic moments under pressure", "method": {"name": "r²SCAN+rVV10, from cells of slightly less and more volume with the shape and atoms relaxed, at 0 K", "program": "dft", "known_error": "In our tests of r²SCAN on nine mostly stiff crystals without moments, the gap's dE/d ln V was on average 1.0 eV from the measured one and its dE/dP 7 meV per GPa, though a soft crystal's error per GPa can be many times that, and those tests say nothing of a magnet's slopes."}, "notes": ["Its molecules, chains or layers are only weakly bound to one another, so the modulus, and any slope per GPa, is rough.", "The remaining notes are on the crystal's structure and ground state.", "Where the moments lie on non-metals, the gap in r²SCAN+rVV10 can be far narrower than a hybrid functional's.", "r²SCAN+rVV10 can choose the wrong magnetic order, or give one to a crystal that really has none."], "caution": "The crystal's structure or ground state is in some doubt; see the notes after the results.", "values": {"gap_slope_with_pressure_meV_per_GPa": 145, "gap_slope_with_log_volume_eV": -3.55, "least_direct_gap_slope_with_log_volume_eV": -1.99, "log_moment_slope_with_log_volume": -0.01, "hydrostatic_bulk_modulus_GPa": 24.5}, "structure": {"cell": {"a": 5.417, "b": 3.12, "c": 12.042, "beta": 98.16}, "sites": [["Zn", "4i", 0.2203, 0, 0.1689], ["O", "4i", 0.0345, 0, 0.5496], ["F", "4i", 0.1381, 0, 0.9108], ["F", "4i", 0.421, 0, 0.7506]], "relaxed_in": "r²SCAN+rVV10", "starting_structure": "a calculated one from the Alexandria database"}, "ground_state": {"method": "r²SCAN+rVV10", "program": "dft", "energy_above_hull_meV_per_atom": 71, "band_gap_eV": 2.72, "magnetic_order": "antiferromagnetic"}, "notes_on_the_results": {"notes": ["With 2% less and more volume (steps of 0.02 in ln V), and the shape and atoms relaxed, in the same magnetic order, the pressure changes by +0.54 and −0.44 GPa, which is a bulk modulus of 24.5 GPa. Each 1% of volume changes a by 0.07%, b by 0.07% and c by 0.87%, and the angles too.", "The r²SCAN+rVV10 gap changes by +76 meV when squeezed and by −66 meV when stretched, so dE/d ln V is −3.55 eV and dE/dP is 144.6 meV per GPa.", "The least direct gap changes by +43 meV when squeezed and by −37 meV when stretched, so its dE/d ln V is −1.99 eV and its dE/dP is 81.1 meV per GPa.", "The integral of the spin density's size, which is 0.25 μB per atom, changes by +0.02% when squeezed and by −0.01% when stretched, so d ln m/d ln V is −0.01.", "The remaining notes are on the crystal's structure and ground state.", "In its magnetic order, a distortion strains the crystal by up to 0.7% and shifts atoms by up to 0.05 Å, which is averaged out in the structure that is given."]}, "run_times": {"this_property": ["r²SCAN+rVV10 relaxation in a fixed cell, 9 runs (16 atoms, 216 k-points, spin-polarised): from 31 s to 70 s (both of those: 5 steps) on 16 vCPUs (Intel Xeon), summing to 7.1 min.", "r²SCAN+rVV10 single point with band energies, 3 runs (16 atoms, 216 k-points, bands at 67 k-points, spin-polarised): 14 to 27 s each on 16 vCPUs (Intel Xeon), summing to 63 s.", "Together these used 2.2 vCPU-hours."]}}